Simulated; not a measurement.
{"formula": "Ca5FeSi6O18", "space_group": "P-1", "property": "dielectric response", "method": {"name": "r²SCAN+U (U = 2.5 eV on Fe) finite displacements for the vibrations and the Born charges, by forces and Berry phases, and HSE06 perturbation theory for the electronic permittivity, at 0 K, in its magnetic order", "program": "dft", "known_error": "In our tests of this method on magnetic insulators in which HSE06 gave a value, most of them with a U, the electronic permittivity was typically 5% from the measured one (12 crystals, whose mean errors reached 10%), and the static one typically 7% (15, many measured at room temperature, whose mean errors reached 21%)."}, "notes": ["Perturbation theory here doesn't take r²SCAN with spin, so the electronic permittivity is HSE06's, on the same structure.", "The indices and the reflectance, at normal incidence, hold well below the gap and above the vibrations, and the polarisability is by Clausius and Mossotti's relation. A single permittivity is a mean over directions, and the single index and the reflectance follow from the mean electronic permittivity. The principal indices are listed lowest first, and the birefringence is their spread.", "Tensors have x along a and y in the plane of a and b, and a Born tensor is that of the atom at its site's listed position, with a row for each direction of the field. An element's sites are numbered in the structure's order.", "The listed frequencies are harmonic, at Γ and transverse, with each degenerate set given once. Stability away from Γ wasn't calculated.", "The remaining notes are on the crystal's structure and ground state.", "In our tests on oxides, the gap in r²SCAN with a U missed measured ones by 0.5 eV on average, and was about as often too wide as too narrow.", "r²SCAN+U can choose the wrong magnetic order, or give one to a crystal that really has none."], "caution": "The crystal's structure or ground state is in some doubt; see the notes after the results.", "values": {"static_permittivity": 7.32, "electronic_permittivity": 2.69, "ionic_permittivity": 4.63, "refractive_index": 1.64, "principal_refractive_indices": [1.632, 1.645, 1.647], "birefringence": 0.016, "reflectance_below_the_gap": 0.059, "electronic_polarisability_Å3_per_formula_unit": 33.2, "static_permittivity_tensor": [[7.34, -0.09, 0.02], [-0.09, 7.17, 0.2], [0.02, 0.2, 7.45]], "electronic_permittivity_tensor": [[2.71, 0, 0], [0, 2.68, 0.02], [0, 0.02, 2.69]], "born_charges_e": [{"site": "Ca1", "mean": 2.42, "tensor": [[2.42, 0.01, -0.01], [0, 2.33, -0.01], [-0.01, -0.04, 2.51]]}, {"site": "Ca2", "mean": 2.38, "tensor": [[2.51, -0.02, -0.09], [0.07, 2.37, 0], [-0.15, 0.01, 2.26]]}, {"site": "Ca3", "mean": 2.36, "tensor": [[2.4, 0.02, 0.09], [-0.07, 2.39, 0], [0.14, 0.05, 2.3]]}, {"site": "Fe", "mean": 2.22, "tensor": [[2.5, -0.06, -0.01], [-0.08, 2.12, 0.08], [-0.01, 0.02, 2.05]]}, {"site": "Si1", "mean": 3.16, "tensor": [[3.25, -0.06, 0.09], [-0.1, 3.28, -0.04], [0.13, 0.03, 2.95]]}, {"site": "Si2", "mean": 3.12, "tensor": [[3.05, -0.04, 0.02], [-0.01, 2.9, 0.27], [0.03, 0.07, 3.4]]}, {"site": "Si3", "mean": 3.18, "tensor": [[3.26, 0.07, -0.13], [0.09, 3.29, 0.05], [-0.16, 0.08, 2.99]]}, {"site": "O1", "mean": -1.79, "tensor": [[-1.71, -0.13, -0.01], [-0.13, -2.4, -0.06], [-0.03, -0.08, -1.27]]}, {"site": "O2", "mean": -1.84, "tensor": [[-1.86, 0.72, -0.49], [0.57, -1.62, 0.36], [-0.4, 0.43, -2.05]]}, {"site": "O3", "mean": -1.84, "tensor": [[-1.59, 0, 0.01], [0.01, -1.48, 0.17], [0.01, 0.09, -2.44]]}, {"site": "O4", "mean": -1.88, "tensor": [[-3.09, -0.03, 0.04], [-0.02, -1.39, -0.13], [0.05, -0.08, -1.17]]}, {"site": "O5", "mean": -1.86, "tensor": [[-1.75, 0.26, 0.17], [0.28, -1.83, -0.24], [0.14, -0.33, -2.0]]}, {"site": "O6", "mean": -1.84, "tensor": [[-1.73, -0.23, -0.18], [-0.25, -1.76, -0.24], [-0.14, -0.3, -2.03]]}, {"site": "O7", "mean": -1.78, "tensor": [[-1.5, 0, -0.01], [-0.01, -1.89, -0.4], [-0.01, -0.23, -1.95]]}, {"site": "O8", "mean": -1.84, "tensor": [[-1.9, -0.69, 0.45], [-0.56, -1.59, 0.34], [0.36, 0.39, -2.04]]}, {"site": "O9", "mean": -1.84, "tensor": [[-1.81, 0.15, 0.03], [0.16, -2.49, -0.1], [0.04, -0.12, -1.22]]}], "infrared_active_frequencies_cm-1": [119, 131, 143, 153, 161, 169, 176, 190, 191, 204, 223, 233, 235, 246, 261, 267, 271, 299, 301, 316, 326, 332, 371, 383, 404, 407, 438, 451, 458, 465, 495, 510, 551, 644, 686, 696, 887, 907, 940, 945, 1002, 1014, 1022, 1063, 1088], "permittivity_that_each_adds": [0.09, 0.21, 0.25, 0.04, 0.08, 0.01, 0.07, 0.33, 0.16, 0.13, 0.1, 0.2, 0.42, 0.02, 0.05, 0.16, 0.34, 0.09, 0.17, 0.04, 0.02, 0.07, 0.0, 0.02, 0.09, 0.11, 0.09, 0.24, 0.23, 0.04, 0.03, 0.04, 0.04, 0.04, 0.01, 0.01, 0.09, 0.06, 0.1, 0.07, 0.08, 0.04, 0.04, 0.05, 0.03], "other_optical_frequencies_cm-1": [96, 109, 120, 124, 147, 156, 169, 179, 187, 214, 239, 247, 254, 259, 279, 297, 322, 327, 344, 348, 391, 400, 411, 441, 459, 465, 480, 502, 509, 574, 638, 690, 715, 883, 894, 942, 964, 1003, 1008, 1022, 1042, 1087], "highest_polar_longitudinal_frequency_cm-1": 1134}, "structure": {"cell": {"a": 7.253, "b": 7.854, "c": 7.865, "alpha": 88.86, "beta": 62.75, "gamma": 76.49}, "sites": [["Ca", "1a", 0, 0, 0], ["Ca", "2i", 0.2051, 0.7012, 0.2544], ["Ca", "2i", 0.3087, 0.3003, 0.7491], ["Fe", "1d", 0.5, 0, 0], ["Si", "2i", 0.0335, 0.3104, 0.2268], ["Si", "2i", 0.2494, 0.1026, 0.4546], ["Si", "2i", 0.4109, 0.6936, 0.7633], ["O", "2i", 0.0221, 0.5146, 0.2114], ["O", "2i", 0.0619, 0.2365, 0.4134], ["O", "2i", 0.1319, 0.0997, 0.6846], ["O", "2i", 0.1934, 0.7268, 0.7391], ["O", "2i", 0.2143, 0.1808, 0.0368], ["O", "2i", 0.3423, 0.8112, 0.9589], ["O", "2i", 0.3622, 0.9275, 0.307], ["O", "2i", 0.4245, 0.2207, 0.4201], ["O", "2i", 0.4938, 0.5126, 0.2473]], "relaxed_in": "r²SCAN+U (U = 2.5 eV on Fe)", "starting_structure": "a calculated one from the Open Quantum Materials Database"}, "ground_state": {"method": "r²SCAN+U", "program": "dft", "energy_above_hull_meV_per_atom": 1, "magnetic_order": "ferromagnetic", "kind_of_order_is_decided_in_this_method": false}, "notes_on_the_results": {"notes": ["Of the 4.63 that the ions add to the mean permittivity, 0.42 comes from the vibration at 235 cm⁻¹ (kinetic energy 45% Ca and 42% O). The lowest vibration that adds 0.1 or more is at 131 cm⁻¹ (72% O and 16% Ca), and adds 0.21. The polar vibrations' mean frequency, weighted by what each adds and taken over inverse squares, is 239 cm⁻¹. That leaves out those under 131 cm⁻¹, which together add only 0.09.", "The lowest optical vibration's kinetic energy is 58% O, 22% Ca and 20% Si, and the highest one's 85% O and 15% Si.", "The structure's symmetry forbids piezoelectricity.", "For comparison, the crystal was relaxed again and calculated wholly in PBEsol, with a U of 3.5 eV on Fe. Its volume there is 0.3% smaller. That gives a mean electronic permittivity of 2.98 and a static one of 8.01, with the lowest vibration at 95 cm⁻¹. That relaxation, and any run in PBEsol with phonons or Berry phases, count in this record's times, but not in its values.", "The remaining notes are on the crystal's structure and ground state.", "The magnetic order is undecided, since the lowest states are too close to rank with confidence. The spins lie 7.3 Å or more apart and hardly couple, so they would be paramagnetic at all but the lowest temperatures."]}, "run_times": {"this_property": ["r²SCAN+U finite-difference Γ-point phonons with their ground state (30 atoms, 36 k-points, spin-polarised): 81 min on 16 vCPUs (AMD EPYC).", "r²SCAN+U single point with Berry-phase polarisation, 91 runs (30 atoms, 36 k-points, spin-polarised): 87 s to 3.2 min each on 16 vCPUs (AMD EPYC), summing to 3.3 h.", "HSE06 single point (30 atoms, 8 k-points, spin-polarised): 4.8 min on 16 vCPUs (AMD EPYC).", "HSE06 DFPT permittivity and Born charges with their ground state (30 atoms, 8 k-points, spin-polarised): 11 min on 32 vCPUs (AMD EPYC).", "PBEsol+U single point, 3 runs (30 atoms, spin-polarised): from 10 s (36 k-points) to 36 s (120 k-points) on 16 vCPUs (AMD EPYC), summing to 62 s.", "PBEsol+U search for the lowest filling of the orbitals (30 atoms, 8 k-points, spin-polarised, light settings): 27 s on 4 vCPUs (AMD EPYC).", "PBEsol+U relaxation (30 atoms, 36 k-points, spin-polarised, 6 steps): 29 s on 16 vCPUs (AMD EPYC).", "PBEsol+U single point with band energies, 2 runs (30 atoms, 120 k-points, spin-polarised): 39 s (bands at 30 k-points) and 1.9 min (bands at 132 k-points) on 16 vCPUs (AMD EPYC).", "PBEsol+U DFPT Γ-point phonons, permittivity and Born charges with their ground state (30 atoms, 36 k-points, spin-polarised): 52 min on 16 vCPUs (AMD EPYC).", "Together these used 97 vCPU-hours."]}}